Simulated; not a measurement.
{"formula": "GeNTe", "space_group": "Cm", "property": "spontaneous polarisation and its reversal", "method": {"name": "r²SCAN+rVV10, by the Berry phase along a path from a relaxed non-polar structure, at 0 K", "program": "The DFT code, with our own scripts for that structure, the path, the branch and the barrier", "known_error": "In our tests on 22 ferroelectric phases, the polarisation at 0 K was typically 28% from the one measured at finite temperature and usually too high, by half or more in all five with barriers under 5 meV per atom. At worst it was 6.6 times the measured one in SrBi₂Ta₂O₉ and 3.5 times in Sn₂P₂S₆, or 1.9 and 2.3 times other published values, which we took up only after seeing those misses. No measurement tests the barrier or the field."}, "notes": ["The polarisation by this route is the change from the reference, a non-polar structure halfway to the reversed crystal, on the one branch that the Berry phase follows over 6 points of a path from there to the crystal, which are interpolated and not relaxed. It is the charge that this route carries, and one that moves other atoms, or turns whole molecules, can give another size or the opposite sign.", "The components add as vectors along the cell's oblique axes, and so aren't projections.", "The reference was relaxed with its symmetry held, and is given with its own axes, origin and order of sites.", "The shifts of the crystal's sites run from the reference to the crystal, and are measured from the mean of the N atoms.", "The ideal field comes from the path's steepest slope of the energy against the polarisation, with the whole crystal turning over at once. Real crystals switch at far lower fields, by moving the walls between domains, if they don't break down first.", "References were sought only in the crystal's primitive cell. An antipolar order that needs a larger cell wasn't tried, and could lie far lower, even below the crystal.", "The values leave out spin–orbit coupling.", "The remaining notes are on the crystal's structure and ground state.", "The gap in r²SCAN+rVV10 is typically 20 to 30% too narrow, by our tests.", "With spin–orbit coupling a gap in r²SCAN+rVV10 is usually too narrow, so it needn't be nearer the real one than the gap without."], "caution": "Some of these results are doubtful; see the notes after them.", "structure": {"cell": {"a": 6.757, "b": 3.906, "c": 13.755, "beta": 102.29}, "sites": [["Ge", "2a", 0, 0, 0], ["Ge", "2a", 0.121, 0, 0.5096], ["N", "2a", 0.481, 0, 0.2263], ["N", "2a", 0.6255, 0, 0.2804], ["Te", "2a", 0.2836, 0, 0.8852], ["Te", "2a", 0.5042, 0, 0.6245]], "relaxed_in": "r²SCAN+rVV10", "starting_structure": "a calculated one from the Alexandria database"}, "values": {"spontaneous_polarisation_μC_per_cm2": null, "switching_barrier_upper_bound_meV_per_atom": 194, "polar_well_depth_upper_bound_meV_per_atom": 1.1, "ideal_switching_field_upper_bound_MV_per_cm": 103, "polarisation_by_this_route_μC_per_cm2": 40.7, "its_components_along_the_axes_μC_per_cm2": {"a": 40.7, "c": -0.1}, "quanta_between_branches_μC_per_cm2": {"a": 61.0, "c": 124}, "shifts_along_the_polarisation_Å": {"Ge1": 0.67, "Ge2": -0.58, "N1": 0.07, "N2": -0.07, "Te1": -1.35, "Te2": -0.81}, "reference_band_gap_eV": 1.3, "reference_energy_above_the_crystal_meV_per_atom": 1.1, "reference_structure": {"space_group": "C2/m", "cell": {"a": 6.749, "b": 3.903, "c": 13.655, "beta": 97.48}, "sites": [["Ge", "4i", 0.1019, 0, 0.2544], ["N", "4i", 0.4443, 0, 0.0258], ["Te", "4i", 0.2015, 0, 0.6314]]}}, "ground_state": {"method": "r²SCAN+rVV10", "program": "dft", "energy_above_hull_meV_per_atom": 173, "magnetic_order": "none"}, "notes_on_the_results": {"notes": ["The polarisation is given as this route's and not as the crystal's, since another route gives a different one, and might be the easier if the paths were relaxed.", "The path has a hump, 40% of the way from the crystal to the reference. It may be far smaller or absent on a better path, and another route could be easier. Without the hump, the barrier would be the reference's own height.", "The path has a gap at every point that was calculated.", "Another reference, in space group C2/m, lies 1.1 meV per atom above the crystal, so the polar well is at most that deep. Its unrelaxed path's barrier is 194 meV per atom. By that route the polarisation would be 20.3 μC/cm² along −a, since other atoms end in other places, and so more or less charge is carried across the crystal.", "The remaining notes are on the crystal's structure and ground state.", "The crystal's relaxation moved far from the starting structure."]}, "run_times": {"this_property": ["r²SCAN+rVV10 relaxation, 2 runs (6 atoms, 64 k-points): 17 s (4 steps) and 65 s (15 steps) on 4 vCPUs (Intel Xeon).", "r²SCAN+rVV10 relaxation, 4 runs (6 atoms): from 9 s (60 k-points, 13 steps) to 18 s (240 k-points, 6 steps) on 16 vCPUs, summing to 56 s.", "r²SCAN+rVV10 single point with band energies (6 atoms, 60 k-points, bands at 239 k-points): 6 s on 16 vCPUs (AMD EPYC).", "r²SCAN+rVV10 single point with band energies, 3 runs (6 atoms): from 12 s (64 k-points, bands at 42 k-points) to 26 s (64 k-points, bands at 113 k-points) on 4 vCPUs (Intel Xeon), summing to 53 s.", "r²SCAN+rVV10 single point with Berry-phase polarisation, 12 runs (6 atoms, 8×8×8 k-mesh): 7 to 27 s each on 16 vCPUs, summing to 3.3 min.", "Together these used 79 vCPU-minutes."]}}